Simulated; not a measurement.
{"formula": "La12Co6Sn", "space_group": "Im-3", "property": "relaxed structure and formation energy", "method": {"name": "r²SCAN", "program": "dft", "known_error": "On magnetic metals in our tests, it missed measured formation enthalpies by 0.08 eV per atom and volumes by 2% on average. Its competing phases and elements may have used any of our builds. Put on one zero, their energies agreed within 0.13 meV per atom in nine of ten, but about one magnetic run in fifty ended in another state."}, "notes": ["A learned potential took the relaxation's first steps, and DFT finished it. No distortion of lower symmetry was looked for, except any that an order of spins or orbitals brings, so the crystal may be unstable against one.", "The values with spin–orbit coupling rest on a further run, with no atom moved and the spins started along c. All the others leave it out.", "The hull is built from a list of measured and predicted phases of these elements, in the same method. Most of those were relaxed by a learned potential and then loosely by DFT, which in a few left the potential's cell as it was.", "In our tests the cohesive energies of 22 transition metals missed by 0.4 eV per atom on average, and a compound carries its elements' errors in proportion.", "The states at the Fermi level are averaged over about 0.1 eV.", "The formation energy is relative to double hcp La, ferromagnetic fcc Co (lower in r²SCAN than its usual form) and grey Sn.", "Our list of phases has no other structure of this formula, so none was compared.", "r²SCAN puts the magnetic metals Cr, Fe and Co too low in energy beside many of their compounds, so one that has been made can seem unstable, most of all where that element is among its competing phases. In our tests, the formation energies of CoSb, Co₂P, Zr₂Co, HfCo₂, FeGe, FeSi and Cr₃Si lay about 0.1 to 0.2 eV per atom above measured ones, but those of Pt's alloys with Cr or Fe (CrPt₃, FePt, FePt₃ and Fe₃Pt) lay about as far below. r²SCAN puts grey tin, the reference for Sn, about 0.1 eV per atom too far below white tin, the metal (against the real difference in Mehl et al., arXiv:2010.07168). So a metal's formation energy can be about 0.1 eV too high for each Sn atom, as our fit to measured intermetallics also finds, with a wide scatter. That changes its energy above the hull only where elemental Sn is a competing phase.", "r²SCAN can give a metal moments that are too large, or that the real one lacks, and can choose the wrong order."], "caution": "Some of these results are doubtful; see the notes after them.", "values": {"formation_energy_eV_per_atom": -0.114, "energy_above_hull_meV_per_atom": 59, "cohesive_energy_eV_per_atom": 4.26, "band_gap_eV": 0.0, "states_at_fermi_level_per_eV_per_atom": 0.63, "unenhanced_sommerfeld_coefficient_mJ_per_K2_per_mol_of_atoms": 1.49, "density_g_per_cm3": 6.7, "volume_Å3_per_atom": 27.89, "magnetic_order": "ferrimagnetic", "kind_of_order_is_decided_in_this_method": false, "net_moment_μB_per_formula_unit": 0.55, "formation_energy_with_spin_orbit_eV_per_atom": -0.116, "band_gap_with_spin_orbit_eV": 0.0, "states_at_fermi_level_with_spin_orbit_per_eV_per_atom": 0.64, "dimensions_of_bonding": 3, "is_polar": false, "nearest_neighbours_Å": {"Co–Co": 2.27, "La–Co": 2.79, "La–Sn": 3.72}, "neighbours": {"La": "3 Co (1 at 2.79 and 2 at 2.97 Å), 10 La at 3.69 to 3.91 Å and 1 Sn at 3.72 Å [1 more Co at 3.75 Å]", "Co": "1 Co at 2.27 Å and 6 La (2 at 2.79 and 4 at 2.97 Å)", "Sn": "12 La at 3.72 Å [icosahedron]"}, "lowest_mixture_of_other_formulas": [{"formula": "LaCo", "space_group": "P6_3/mmc", "share_of_atoms": 0.439, "formation_energy_eV_per_atom": -0.07, "structure_is_from": "our own calculations"}, {"formula": "La4Co", "space_group": "I4_1/amd", "share_of_atoms": 0.351, "formation_energy_eV_per_atom": -0.05, "structure_is_from": "Alexandria"}, {"formula": "La5CoSn2", "space_group": "Pbam", "share_of_atoms": 0.21, "formation_energy_eV_per_atom": -0.593, "structure_is_by_analogy": true}], "energy_above_that_mixture_meV_per_atom": 59}, "structure": {"cell": {"a": 10.196}, "sites": [["La", "24g", 0, 0.1913, 0.3103], ["Co", "12e", 0.1111, 0, 0.5], ["Sn", "2a", 0, 0, 0]], "relaxed_in": "r²SCAN", "before_relaxation": {"source": "a calculated one from the Alexandria database", "space_group": "Im-3", "cell": {"a": 10.15}, "sites": [["La", "24g", 0, 0.1893, 0.3112], ["Co", "12e", 0.118, 0, 0.5], ["Sn", "2a", 0, 0, 0]]}}, "notes_on_the_results": {"notes": ["The relaxed crystal is itself among the listed phases, one built by analogy with a form of Nd₁₂Co₆Sn.", "The magnetic order is undecided, since the lowest states are too close to rank with confidence.", "A non-collinear magnetic order, of which none was calculated, is likely to be lower."]}, "run_times": {"relaxation_and_ground_state": ["The learned potential PET-OMat, first guess at the structure, which DFT may not use (19 atoms): 12 s on 4 vCPUs (Intel Xeon).", "r²SCAN single point, 2 runs (19 atoms): 17 s (3×3×3 k-mesh, spin-polarised) and 22 s (5×5×5 k-mesh, light settings) on 4 vCPUs (AMD EPYC).", "r²SCAN single point, 12 runs (spin-polarised): from 9 s (19 atoms, 108 k-points, light settings) to 82 s (38 atoms, 108 k-points) on 16 vCPUs (AMD EPYC), summing to 8.0 min.", "r²SCAN relaxation (19 atoms, 5×5×5 k-mesh, spin-polarised, 4 steps): 16 s on 16 vCPUs (AMD EPYC).", "r²SCAN single point, 3 runs (19 atoms, 5×5×5 k-mesh, spin-polarised, light settings): 3.3 to 8.2 min each on 16 vCPUs (AMD EPYC), summing to 16 min.", "r²SCAN single point with band energies (19 atoms, 6×6×6 k-mesh, bands at 95 k-points, spin-polarised): 2.1 min on 16 vCPUs (AMD EPYC).", "r²SCAN single point with density of states (19 atoms, 32 k-points, 256-point k-mesh for the density of states, spin-polarised): 42 s on 16 vCPUs (AMD EPYC).", "r²SCAN+SOC single point with density of states (19 atoms, 32 k-points, 256-point k-mesh for the density of states): 3.2 min on 16 vCPUs (AMD EPYC).", "Together these used 8.1 vCPU-hours."]}}